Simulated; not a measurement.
{"formula": "La4Pt2I3", "space_group": "P-3m1", "property": "electric field gradients and quadrupole couplings", "method": {"name": "r²SCAN+rVV10", "program": "dft", "known_error": "In our tests on 74 crystals, 83 quadrupole couplings of various elements lay typically 10% from the measured ones, and within 25% four times in five, though small ones can be far off."}, "notes": ["The gradients are for atoms at rest. Vzz is the tensor's principal value of largest size. A coupling is the size of eQVzz/h, for the isotope's tabulated quadrupole moment Q (Stone, IAEA, INDC(NDS)-0833, 2021). A site's number counts its element's sites in the structure's order.", "Spin–orbit coupling is left out, which can move the gradients at and beside Pt and I. In our tests it moved some heavy elements' by next to nothing, and Bi's in Bi₂Se₃ by over half."], "caution": "Some of these results are doubtful; see the notes after them.", "structure": {"cell": {"a": 4.278, "c": 19.319}, "sites": [["La", "2c", 0, 0, 0.298], ["La", "2d", "1/3", "2/3", 0.131], ["Pt", "2d", "1/3", "2/3", 0.7903], ["I", "1a", 0, 0, 0], ["I", "2d", "1/3", "2/3", 0.4124]], "relaxed_in": "r²SCAN+rVV10", "starting_structure": "a calculated one from the Alexandria database"}, "values": {"sites": {"La1": {"Vzz_1e21_V_per_m2": -8.17, "asymmetry": 0.0, "isotope": "139La", "quadrupole_coupling_size_MHz": 40.7, "highest_NQR_line_MHz": 8.72}, "La2": {"Vzz_1e21_V_per_m2": -1.09, "asymmetry": 0.0, "isotope": "139La", "quadrupole_coupling_size_MHz": 5.41, "highest_NQR_line_MHz": 1.16}, "Pt": {"Vzz_1e21_V_per_m2": null}, "I1": {"Vzz_1e21_V_per_m2": 6.46, "asymmetry": 0.0, "Vzz_axis": "along c", "isotope": "127I", "quadrupole_coupling_size_MHz": 107, "highest_NQR_line_MHz": 32.2}, "I2": {"Vzz_1e21_V_per_m2": 2.77, "asymmetry": 0.0, "Vzz_axis": "along c", "isotope": "127I", "quadrupole_coupling_size_MHz": 46.0, "highest_NQR_line_MHz": 13.8}}}, "ground_state": {"method": "r²SCAN+rVV10", "program": "dft", "energy_above_hull_meV_per_atom": 13, "magnetic_order": "none"}, "notes_on_the_results": {"notes": ["In 10²¹ V/m², Vzz comes out as −11.9 (asymmetry 0.00) at Pt. That isn't given as a value, since it's what is left of large parts that cancel, on which our codes have disagreed.", "By Löwdin's projections, I1's p orbital along the axis of Vzz holds 1.71 electrons, and the two across it 1.80 each on average; I2's p orbital along the axis of Vzz holds 1.74 electrons, and the two across it 1.77 each on average. These counts move charge from anions to cations, so they compare only between sites with like neighbours, and to about 0.03 electron. In our tests an imbalance of under 0.2 electron followed the gradient poorly.", "At La1 and La2, a coarser mesh of k-points may change the gradient by up to a quarter, or by 0.04 × 10²¹ V/m² where it is small."]}, "run_times": {"this_property": ["r²SCAN+rVV10 single point with electric field gradients, 2 runs (9 atoms): 16 s (900 k-points) and 39 s (1,815 k-points) on 16 vCPUs (Intel Xeon).", "r²SCAN+rVV10 single point (9 atoms, 288 k-points): 49 s on 4 vCPUs (Intel Xeon).", "Together these used 18 vCPU-minutes."]}}